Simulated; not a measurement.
{"formula": "Sn4As3P", "space_group": "P4/mmm", "property": "orbital make-up of the electronic states", "method": {"name": "r²SCAN, with Löwdin's projections of the states", "program": "our DFT code", "known_error": "In our tests on 61 crystals, our DFT code and VASP agreed within 0.05 eV on a centre and 1 point on a share nine times in ten, but another choice of orbitals often changes a share by 10 to 60% of itself, and typically moves a centre by 0.1 eV, or by 0.3 for an early metal's d and 0.7 for a metal's p."}, "notes": ["Our DFT code projects the states on free atoms' orbitals, made orthogonal by Löwdin's method, and our own script averages over energy, so counts and shares are approximate.", "A shell's centre is the mean energy of the middle 80% of its filled states, over all its element's atoms, and its marks are the means around their 10% and 90% points. Its count includes its share of the bonds, so a formally empty shell has one too.", "Energies are from the Fermi level, and states are counted down to −17 eV. A shell may have gaps between its marks, so its centre is a mean and needn't be a level. Weight in a distant band can pull a mark far out, and the centre too.", "Densities of states are of both spins, and are converged to about 5%, except beside narrow peaks and in dips. Those at the Fermi level are averaged over about 0.1 eV, so beside a steep edge they take in its tail.", "The rest of the states lies in shells that aren't named, such as most elements' outer s, or in no orbital, as between the atoms.", "These states are calculated without spin–orbit coupling, which would split Sn 5p."], "values": {"filled_shells": {"Sn 5s": {"electrons_per_atom": 1.6, "centre_eV": -6.84, "lower_mark_eV": -11.3, "upper_mark_eV": -1.7}, "Sn 5p": {"electrons_per_atom": 2.1, "centre_eV": null, "lower_mark_eV": null, "upper_mark_eV": -1.1}, "As 4s": {"electrons_per_atom": 1.7, "centre_eV": -10.87, "lower_mark_eV": -12.7, "upper_mark_eV": -5.1}, "As 4p": {"electrons_per_atom": 3.6, "centre_eV": -3.31, "lower_mark_eV": -7.4, "upper_mark_eV": -1.0}, "P 3p": {"electrons_per_atom": 3.7, "centre_eV": -3.24, "lower_mark_eV": -7.3, "upper_mark_eV": -1.0}}, "states_at_the_fermi_level_per_eV_per_atom": 0.34, "mean_states_per_eV_per_atom_in_ranges_from_the_fermi_level": {"−1.5 to 0 eV": 0.43, "−0.3 to 0 eV": 0.33, "0 to 0.3 eV": 0.36, "0 to 1.5 eV": 0.33}, "shares_at_the_fermi_level_percent": {"Sn 5p": 31, "As 4p": 30, "Sn 5s": 21, "P 3p": 11, "As 4s": 3, "the rest": 4}, "states_at_the_fermi_level_per_eV_per_atom_of_its_element": {"Sn 5s": 0.14, "Sn 5p": 0.21, "As 4s": 0.026, "As 4p": 0.26, "P 3p": 0.3}}, "structure": {"cell": {"a": 4.034, "c": 11.42}, "sites": [["Sn", "1a", 0, 0, 0], ["Sn", "1b", 0, 0, 0.5], ["Sn", "2h", 0.5, 0.5, 0.2563], ["As", "1c", 0.5, 0.5, 0], ["As", "2g", 0, 0, 0.2513], ["P", "1d", 0.5, 0.5, 0.5]], "relaxed_in": "r²SCAN", "starting_structure": "a calculated one from the Alexandria database"}, "ground_state": {"method": "r²SCAN", "program": "our DFT code", "energy_above_hull_meV_per_atom": 37, "magnetic_order": "none"}, "notes_on_the_results": {"notes": ["Part of Sn 5p lies far down, among the s bands, which pull its lower mark down to −11.6 eV, and can pull its centre too, which comes out at −4.44 eV, so neither is given as a value.", "Within 1.5 eV of the Fermi level the density of states, per eV and atom and averaged over about 0.1 eV, is highest (0.60) at −1.20 eV. Within 1.5 eV of the Fermi level it is lowest (0.13) at +1.40 eV."]}, "run_times": {"this_property": ["Our DFT code, r²SCAN single point with density of states (8 atoms, 243 k-points, 1,536-point k-mesh for the density of states): 14 s on 16 vCPUs (AMD EPYC)."]}}